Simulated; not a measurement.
{"formula": "Na3Pu4O12", "space_group": "P-1", "property": "relaxed structure and formation energy", "method": {"name": "r²SCAN", "program": "dft", "known_error": "On compounds of Pa to Cm in our tests, with or without rVV10, it missed over 50 measured formation enthalpies by 0.07 to 0.08 eV per atom and 147 volumes by 2.2% on average."}, "notes": ["A learned potential took the relaxation's first steps, and DFT finished it. No distortion of lower symmetry was looked for, except any that an order of spins or orbitals brings, so the crystal may be unstable against one.", "The values with spin–orbit coupling rest on a further run, with no atom moved and the spins started along c. All the others leave it out. With Pa to Cm we haven't tested the coupling's effect on the formation energy against measurement, and it can differ much between functionals and between programs.", "The hull is built from a list of measured and predicted phases of these elements, in the same method. Most of those were relaxed by a learned potential and then loosely by DFT, which in a few left the potential's cell as it was.", "In our tests the cohesive energies of Th to Cm missed by up to 1 eV per atom.", "The density takes Pu's mass number as 244.", "A label such as Na1 counts that element's sites, in the structure's order.", "The formation energy is relative to bcc Na, distorted δ-Pu (not its usual form, antiferromagnetic in r²SCAN, unlike the real metal) and O₂ molecules.", "Our list of phases has no other structure of this formula, so none was compared.", "A partly filled 5f shell has several states in r²SCAN, and a calculation can end in one that is up to 0.1 eV per atom above the lowest, with another gap and another ranking of the magnetic orders. An order of the 5f electrons can distort a crystal far more here than it really does: in our tests it strained a cubic one by 3.5%.", "The moments on plutonium are the spins alone, without the orbital moment, which opposes the spin and is usually as large or larger. The real moments on plutonium, and their order, may be quite different, or they may vanish.", "Plutonium has no stable isotope, so this crystal is radioactive.", "With spin–orbit coupling a gap in r²SCAN is usually too narrow, so it needn't be nearer the real one than the gap without.", "r²SCAN can choose the wrong magnetic order, or give one to a crystal that really has none."], "caution": "Some of these results are doubtful; see the notes after them.", "values": {"formation_energy_eV_per_atom": -2.705, "energy_above_hull_meV_per_atom": 100, "cohesive_energy_eV_per_atom": 5.35, "band_gap_eV": 0.62, "gap_is_direct": false, "least_direct_gap_eV": 0.68, "density_g_per_cm3": 7.32, "volume_Å3_per_atom": 14.77, "magnetic_order": "ferrimagnetic", "kind_of_order_is_decided_in_this_method": true, "net_moment_μB_per_formula_unit": 5.0, "formation_energy_with_spin_orbit_eV_per_atom": -2.777, "band_gap_with_spin_orbit_eV": 0.48, "dimensions_of_bonding": 3, "is_polar": false, "nearest_neighbours_Å": {"Pu–O": 1.93, "Na–O": 2.36}, "neighbours": {"Na1, Na2 and Na3": "8 O (4 at 2.36 to 2.40 and 4 at 2.85 to 2.99 Å) [more O from 3.35 Å]", "Pu1 and Pu4": "6 O (2 at 1.93 to 1.94 and 4 at 2.18 to 2.36 Å, the nearest two 180° apart) [PuO₆ octahedron, uneven bonds, angles 83 to 97°]", "Pu2": "6 O (2 at 1.95, 2 at 1.97 and 2 at 2.34 Å) [PuO₆ octahedron, uneven bonds]", "Pu3": "6 O (2 at 2.05, 2 at 2.07 and 2 at 2.29 Å) [PuO₆ octahedron, uneven bonds, angles 85 to 95°]", "O1, O2, O4 and O5": "2 Pu (1 at 1.93 to 1.97 and 1 at 2.29 to 2.36 Å) and 2 Na (1 at 2.36 to 2.39 and 1 at 2.93 to 2.99 Å)", "O3 and O6": "2 Pu at 2.05 to 2.21 Å and 2 Na (1 at 2.37 to 2.40 and 1 at 2.85 to 2.88 Å)"}, "shortest_distances_of_other_pairs_Å": {"Na–Pu": 3.51}, "lowest_mixture_of_other_formulas": [{"formula": "Na2Pu2O7", "space_group": "P2_1/m", "share_of_atoms": 0.579, "formation_energy_eV_per_atom": -2.595, "structure_is_by_analogy": true}, {"formula": "PuO2", "space_group": "Fm-3m", "share_of_atoms": 0.237, "formation_energy_eV_per_atom": -3.581, "structure_is_from": "the Materials Project"}, {"formula": "Na2PuO4", "space_group": "Pbam", "share_of_atoms": 0.184, "formation_energy_eV_per_atom": -2.465, "structure_is_by_analogy": true}], "energy_above_that_mixture_meV_per_atom": 100}, "structure": {"cell": {"a": 7.024, "b": 7.122, "c": 7.124, "alpha": 109.34, "beta": 108.55, "gamma": 108.64}, "sites": [["Na", "1a", 0, 0, 0], ["Na", "1e", 0.5, 0.5, 0], ["Na", "1f", 0.5, 0, 0.5], ["Pu", "1b", 0, 0, 0.5], ["Pu", "1c", 0, 0.5, 0], ["Pu", "1d", 0.5, 0, 0], ["Pu", "1h", 0.5, 0.5, 0.5], ["O", "2i", 0.0959, 0.8189, 0.3217], ["O", "2i", 0.175, 0.4003, 0.1801], ["O", "2i", 0.2264, 0.0255, 0.8095], ["O", "2i", 0.2778, 0.6872, 0.0036], ["O", "2i", 0.3241, 0.3226, 0.5963], ["O", "2i", 0.4832, 0.1858, 0.2788]], "relaxed_in": "r²SCAN", "before_relaxation": {"source": "a calculated one from the Alexandria database", "space_group": "Im-3", "cell": {"a": 8.247}, "sites": [["Na", "6b", 0, 0.5, 0.5], ["Pu", "8c", 0.25, 0.25, 0.25], ["O", "24g", 0, 0.2114, 0.2929]]}}, "notes_on_the_results": {"notes": ["The crystal's relaxation began in space group Im-3 with 19 atoms in the primitive cell, and didn't keep that symmetry.", "Through its 8 O, each Na shares edges with 4 Na and 8 Pu. Through its 6 O, each Pu shares edges with 6 Na, and corners with 6 Pu (Pu–O–Pu 148 to 153°).", "Against the structure on which the magnetic orders were first compared, the lowest one's relaxation strains the crystal by up to 2.4% and shifts atoms by up to 0.24 Å.", "The starting structure's symmetry leaves electrons in a partly filled degenerate level, so strains that split it were tried too, and led to this state.", "Spin–orbit coupling, which the search of orders leaves out, splits an f shell's levels by itself, so the real crystal may gain nothing by distorting.", "The band gap is indirect, from the zone-boundary point k = (0.5, −0.5, 0.5) to the zone-boundary point k = (0.5, 0, 0). Both edges of the gap belong to the majority spin. The least direct gap within one spin lies at the zone-boundary point k = (0.5, −0.5, 0.5). r²SCAN puts the filled 5f levels of plutonium too high and the empty ones too low, so the real gap may be much wider than r²SCAN's, as it was by 1.5 to 2 eV in our tests of three dioxides. Here k is in the reciprocal axes of the conventional cell.", "Spin–orbit coupling changes the gap by at most a third, and on average narrows the direct gaps by under a third of the least one, so the bands are taken not to be inverted by it."]}, "run_times": {"relaxation_and_ground_state": ["The learned potential PET-OMat, first guess at the structure, which DFT may not use (19 atoms): 10 s on 4 vCPUs (Intel Xeon).", "r²SCAN single point, 10 runs (19 atoms): from 20 s (4×4×4 k-mesh, light settings) to 5.6 min (4×4×4 k-mesh, spin-polarised, light settings) on 4 vCPUs (Intel Xeon), summing to 27 min.", "r²SCAN single point, 32 runs (spin-polarised): from 19 s (38 atoms, 32 k-points, light settings) to 7.8 min (38 atoms, 108 k-points) on 16 vCPUs, summing to 76 min.", "r²SCAN relaxation, 7 runs (spin-polarised): from 2.4 min (19 atoms, 6×6×6 k-mesh, 5 steps) to 21 min (19 atoms, 4×4×4 k-mesh, 20 steps) on 16 vCPUs, summing to 83 min.", "r²SCAN relaxation (19 atoms, 6×6×6 k-mesh, spin-polarised, 16 steps): 32 min on 32 vCPUs (Intel Xeon).", "r²SCAN relaxation, with its SCF unconverged, 3 runs (19 atoms, spin-polarised): from 73 s (4×4×4 k-mesh) to 4.2 min (6×6×6 k-mesh) on 16 vCPUs (Intel Xeon), summing to 8.5 min.", "r²SCAN single point with band energies, 3 runs (19 atoms, spin-polarised): from 67 s (48 k-points, bands at 18 k-points) to 4.7 min (6×6×6 k-mesh, bands at 258 k-points) on 16 vCPUs (Intel Xeon), summing to 10 min.", "r²SCAN+SOC single point with band energies, 2 runs (19 atoms, 48 k-points): 26 min (bands at 18 k-points) and 67 min (with a search for the band edges over many further k-points) on 16 vCPUs (Intel Xeon).", "Together these used 91 vCPU-hours."]}}